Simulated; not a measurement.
{"formula": "Y5Hf", "space_group": "Cmmm", "property": "orbital make-up of the electronic states", "method": {"name": "r²SCAN, with Löwdin's projections of the states", "program": "our DFT code", "known_error": "In our tests on 61 crystals, our DFT code and VASP agreed within 0.05 eV on a centre and 1 point on a share nine times in ten, but another choice of orbitals often changes a share by 10 to 60% of itself, and typically moves a centre by 0.1 eV, or by 0.3 for an early metal's d and 0.7 for a metal's p."}, "notes": ["Our DFT code projects the states on free atoms' orbitals, made orthogonal by Löwdin's method, and our own script averages over energy, so counts and shares are approximate.", "The values leave out spin–orbit coupling.", "The remaining notes are on the crystal's structure and ground state.", "r²SCAN can give a metal moments that are too large, or that the real one lacks, and can choose the wrong order."], "caution": "The crystal's structure or ground state is in some doubt; see the notes after the results.", "structure": {"cell": {"a": 4.969, "b": 14.978, "c": 4.991}, "sites": [["Y", "2a", 0, 0, 0], ["Y", "4i", 0, 0.3407, 0], ["Y", "4j", 0, 0.1581, 0.5], ["Hf", "2c", 0.5, 0, 0.5]], "relaxed_in": "r²SCAN", "starting_structure": "a calculated one from the Alexandria database"}, "values": {"filled_shells": null, "shares_at_the_fermi_level_percent": null}, "ground_state": {"method": "r²SCAN", "program": "our DFT code", "energy_above_hull_meV_per_atom": 162, "magnetic_order": "ferromagnetic", "kind_of_order_is_decided_in_this_method": false}, "notes_on_the_results": {"notes": ["A run for this analysis departs from the ground state's: a moment differs by 0.53 μB. So one of the two isn't converged, or they are in different states. For that reason its figures, which follow, don't count as the crystal's values. Filled states per atom, of the shells that this analysis covers, with their centre, and in brackets their mean energies around the 10% and the 90% mark: Y 4d, 2.1 electrons at −0.96 eV (−2.19 to −0.18); Hf 5d, 2.9 electrons at −0.79 eV (−1.83 to −0.15). Energies are from the Fermi level, and states are counted down to −17 eV. A shell may have gaps between its marks, and a little weight in a distant band can pull either one far out. The d shell of Y is wide enough to take in part of its neighbours' states, so its count can be too high.", "A run for this analysis departs from the ground state's: a moment differs by 0.53 μB. So one of the two isn't converged, or they are in different states. For that reason its figures, which follow, don't count as the crystal's values. States at the Fermi level, per eV and per atom of each element: Y 4d 0.949 and Hf 5d 1.367. So the states there are 67% Y 4d, 19% Hf 5d and 14% in other orbitals. The d shell of Y is wide enough to take in part of its neighbours' states, so its share can be too high. All the states, of both spins, per eV and atom: 1.181 at the Fermi level. Below it they average 1.476 over 0.3 eV and 1.251 over 1.5 eV, and above it 1.394 and 1.463. Within 1.5 eV of the Fermi level, and averaged over about 0.1 eV, that density is highest (1.85) at +0.60 eV. It is lowest (0.84) at −1.20 eV.", "The remaining notes are on the crystal's structure and ground state.", "The magnetic order is undecided, since the lowest states are too close to rank with confidence."]}, "run_times": {"this_property": ["Our DFT code, r²SCAN single point with density of states, 4 runs (6 atoms, 2,548-point k-mesh for the density of states, spin-polarised): from 63 s (448 k-points) to 1.9 min (1,584 k-points) on 16 vCPUs (AMD EPYC), summing to 5.7 min."]}}